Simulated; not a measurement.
{"formula": "La4NS3Cl3", "space_group": "P6_3mc", "property": "pair of antisites", "of": {"defect": "Cl and N on each other's sites", "charge": 0}, "method": {"name": "r²SCAN supercell, relaxed in a fixed cell", "program": "dft", "known_error": "It wasn't checked against measurement; in our tests larger cells changed it by up to 0.52 eV, and may change it by more where the two atoms aren't neighbours or leave their sites."}, "notes": ["Only the neutral defect was calculated, though in a crystal with a gap a charged one may cost less.", "The remaining notes are on the crystal's structure and ground state.", "The gap in r²SCAN is typically 20 to 30% too narrow, by our tests."], "caution": "Some of these results are doubtful; see the notes after them.", "values": {"energy_to_exchange_two_nearby_atoms_eV": null}, "structure": {"cell": {"a": 9.456, "c": 7.032}, "sites": [["La", "2b", "1/3", "2/3", 0], ["La", "6c", 0.2011, 0.7989, 0.4583], ["N", "2b", "1/3", "2/3", 0.3443], ["S", "6c", 0.4685, 0.5315, 0.7392], ["Cl", "6c", 0.1312, 0.8688, 0.0673]], "relaxed_in": "r²SCAN", "starting_structure": "a calculated one from the Materials Project"}, "ground_state": {"method": "r²SCAN", "program": "dft", "energy_above_hull_meV_per_atom": 0, "magnetic_order": "none"}, "notes_on_the_results": {"notes": ["Its energy isn't settled. Of the 39 atoms over 5.0 Å away, it moves 1 by more than the 0.5 Å that is allowed. The largest such move is Cl's 0.70 Å, so the supercell may be too small for it, or the crystal unstable. In a supercell of 66 atoms that repeats every 11.8 Å, the calculation gave 3.56 eV for the exchange of Cl–N (3.84 Å). A lone swap's energy in this crystal may be very different, so nothing here counts as a value. A learned potential (PET-OMat) gave DFT its first guess."]}, "run_times": {"this_property": ["The learned potential PET-OMat, relaxations of a supercell with an antisite pair (66 atoms, 1 defect position): 46 s on 16 vCPUs (AMD EPYC).", "r²SCAN relaxation in a fixed cell, 2 runs (66 atoms, 4 k-points, 6 steps): 38 to 39 s each on 16 vCPUs (AMD EPYC).", "r²SCAN single point, 3 runs (66 atoms): from 34 s (4 k-points, spin-polarised) to 91 s (3×3×3 k-mesh) on 16 vCPUs (AMD EPYC), summing to 2.9 min.", "r²SCAN single point, 2 runs (22 atoms): 12 s (12 k-points) and 35 s (81 k-points) on 4 vCPUs (AMD EPYC).", "Together these used 82 vCPU-minutes.", "Its runs, timed or not, include those on the perfect crystal."]}}